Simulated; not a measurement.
{"formula": "HfV2", "space_group": "I4_122", "property": "sound speeds, the Debye temperature, and rough estimates of the thermal conductivity", "method": {"name": "Christoffel's equation for sound, starting from the crystal as relaxed in LAK", "program": "VASP 6.6.1", "run_in": "LAK", "by_quantity": ["Debye temperature, longitudinal speed of sound, transverse speed of sound: LAK, from the elastic constants"], "in_general": "The elastic constants, from strained cells in the ground state's own method, give the speeds and the Debye temperature. Cahill's model gives the conductivity of a glass, and Slack's formula a rough one for the crystal, with no scattering calculated and the anharmonicity guessed from Poisson's ratio. In our test on 51 measured crystals, with r²SCAN's elastic constants, Slack's was typically off by a factor of 2.6, either way. The ground state's own program gives the stresses. Our own scripts fit the elastic constants to them, and apply the published formulas."}, "structure": {"cell": {"a": 5.563, "c": 6.897}, "sites": [["Hf", "4a", 0, 0, 0], ["V", "8f", 0.5065, 0.25, 0.125]], "relaxed_in": "LAK", "starting_structure": "a measured one from the Crystallography Open Database"}, "values": {"longitudinal_sound_speed_of_a_polycrystal_in_km/s": 4.71, "shear_sound_speed_of_a_polycrystal_in_km/s": 2.44, "Debye_mean_of_the_sound_speeds_in_km/s": 2.73, "highest_sound_speed_in_any_direction_in_km/s": 4.78, "lowest_sound_speed_in_any_direction_in_km/s": 2.23, "acoustic_impedance_of_a_polycrystal_in_MRayl": 41.1, "Debye_temperature_from_the_elastic_constants_in_K": 312, "least_lattice_thermal_conductivity_at_300_K_by_Cahill's_model_in_W/(m_K)": 0.72, "lattice_thermal_conductivity_at_300_K_by_Slack's_formula_in_W/(m_K)": null}, "notes_on_the_results": {"notes": ["Sound, from the elastic constants by VASP's LAK: in a polycrystal 4.71 km/s lengthwise and 2.44 in shear, from a bulk modulus of 124 GPa, a shear modulus of 52.1 GPa and a density of 8.72 g/cm³. Its acoustic impedance is 41.1 MRayl.", "The three waves' speeds in km/s are 4.71, 2.83 and 2.35 along a; 4.69, 2.35 and 2.35 along c. Over all directions they range from 2.23 to 4.78.", "Debye temperature: 312 K, from a mean speed of 2.73 km/s, which is over the single crystal's directions and weights the slowest waves most.", "Cahill's model gives 0.72 W/(m K) at 300 K for the conductivity that its lattice would have as a glass, which is roughly the least that it could have.", "In LAK it is a metal, whose electrons carry and scatter heat, so Slack's estimate is left out."]}, "run_times": {"this_calculation": ["The learned potential PET-OMat, finite-difference Hessian to precondition DFT's relaxation, 5 runs (12 atoms): 9 to 11 s each on 4 vCPUs (Intel Xeon), summing to 52 s.", "VASP, LAK relaxation in a fixed cell for the elastic constants, 5 runs (12 atoms, 1,089 k-points, spin-polarised): from 21 min (2 steps) to 6.5 h (9 steps) on 32 vCPUs, summing to 13 h.", "Together these used 431 vCPU-hours."]}}